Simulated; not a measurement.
{"formula": "MgTe", "space_group": "P6_3/m", "property": "phonon spectrum", "method": {"name": "harmonic phonons by finite displacements in r²SCAN+rVV10", "program": "The DFT code for the forces and phonopy 4.13 for the interpolation, with our own scripts for the force constants and sums", "known_error": "In our tests of r²SCAN on insulators without moments, the highest optical frequency at Γ, without any longitudinal shift, was typically 1.3% from the measured one (91 crystals) and the entropy at 298 K 1.2% (62), with nine in ten within about 6 and 4%, but one soft polar mode was 30% too low."}, "notes": ["The force constants are from frozen waves at 4 distinct wavevectors, on a superlattice that is at least 9 Å across.", "The LO–TO splitting is from Born charges and ε∞ found by perturbation theory with r²SCAN.", "On a superlattice under 10 Å across the displacements may be off by 5% or more, since it has few of the long waves on which they rest.", "The sums over the modes are given whether or not the crystal survives to each temperature, and leave out anharmonicity and thermal expansion.", "An instability between the calculated wavevectors could be missed, as could a weak one to a uniform strain.", "The Debye temperature is that of a Debye spectrum with the same mean frequency, and can lie far from the usual one, which rests on the sound waves.", "The dispersion's lines are in the reciprocal axes of the conventional cell, and run from Γ up to the wave that doubles the primitive cell. A point with * is interpolated, which is least sure for the lowest branches, and can make a real mode imaginary. At ζ = 0 the longitudinal modes have their shift for that direction. On a superlattice under 10 Å across, a low mode with * can be off by half or more, as one was in our test of HfVGe.", "The values leave out spin–orbit coupling.", "The remaining notes are on the crystal's structure and ground state.", "The gap in r²SCAN+rVV10 is typically 20 to 30% too narrow, by our tests.", "With spin–orbit coupling a gap in r²SCAN+rVV10 is usually too narrow, so it needn't be nearer the real one than the gap without."], "caution": "The crystal's structure or ground state is in some doubt; see the notes after the results.", "structure": {"cell": {"a": 10.948, "c": 4.629}, "sites": [["Mg", "6h", 0.0685, 0.4217, 0.25], ["Te", "6h", 0.0918, 0.6903, 0.25]], "relaxed_in": "r²SCAN+rVV10", "starting_structure": "a calculated one from the Alexandria database"}, "values": {"has_imaginary_modes": false, "highest_frequency_cm-1": 305, "optical_frequencies_at_gamma_cm-1": [32, 33, 33, 42, 42, 56, 56, 58, 58, 76, 76, 81, 104, 128, 128, 192, 192, 192, 234, 234, 236, 236, 240, 243, 243, 244, 244, 265, 265, 266, 269, 303, 303], "frequencies_at_zone_boundary_cm-1": {"M": [16, 20, 26, 28, 32, 36, 40, 52, 55, 56, 56, 58, 58, 70, 93, 101, 121, 134, 192, 192, 193, 233, 235, 238, 238, 238, 242, 244, 245, 255, 262, 271, 272, 298, 299, 305], "L": [35, 35, 39, 39, 52, 52, 55, 55, 62, 62, 82, 82, 100, 100, 121, 121, 124, 124, 197, 197, 198, 198, 198, 198, 243, 243, 243, 243, 258, 258, 274, 274, 286, 286, 290, 290], "A": [36, 36, 36, 36, 55, 55, 59, 59, 59, 59, 84, 84, 95, 95, 123, 123, 123, 123, 197, 197, 198, 198, 198, 198, 243, 243, 243, 243, 258, 258, 269, 269, 290, 290, 290, 290]}, "dispersion_cm-1": {"(ζ, 0, 0)": {"ζ = 0": [0, 0, 0, 32, 33, 33, 42, 42, 56, 56, 58, 58, 76, 77, 81, 104, 128, 128, 192, 192, 193, 234, 234, 236, 236, 240, 243, 243, 244, 258, 265, 266, 269, 298, 303, 303], "ζ = 1/4*": [12, 14, 25, 28, 31, 32, 43, 47, 53, 56, 57, 58, 64, 74, 93, 98, 126, 131, 192, 192, 193, 233, 234, 237, 238, 239, 242, 244, 245, 256, 262, 267, 274, 298, 302, 304], "ζ = 1/2": [16, 20, 26, 28, 32, 36, 40, 52, 55, 56, 56, 58, 58, 70, 93, 101, 121, 134, 192, 192, 193, 233, 235, 238, 238, 238, 242, 244, 245, 255, 262, 271, 272, 298, 299, 305]}, "(ζ, ζ, 0)": {"ζ = 0": [0, 0, 0, 32, 33, 33, 42, 42, 56, 56, 58, 58, 76, 77, 81, 104, 128, 128, 192, 192, 193, 234, 234, 236, 236, 240, 243, 243, 244, 258, 265, 266, 269, 298, 303, 303], "ζ = 1/3*": [23, 23, 24, 24, 31, 33, 47, 53, 53, 56, 57, 58, 58, 79, 79, 112, 112, 135, 192, 192, 192, 233, 236, 236, 240, 240, 242, 242, 244, 255, 267, 272, 272, 299, 299, 302], "ζ = 1/2": [16, 20, 26, 28, 32, 36, 40, 52, 55, 56, 56, 58, 58, 70, 93, 101, 121, 134, 192, 192, 193, 233, 235, 238, 238, 238, 242, 244, 245, 255, 262, 271, 272, 298, 299, 305]}, "(0, 0, ζ)": {"ζ = 0": [0, 0, 0, 32, 33, 33, 42, 42, 56, 56, 58, 58, 76, 76, 81, 104, 128, 128, 192, 192, 193, 234, 234, 236, 236, 243, 243, 244, 244, 265, 265, 266, 269, 290, 303, 303], "ζ = 1/4*": [25, 25, 33, 33, 43, 54, 54, 56, 62, 63, 63, 83, 84, 99, 99, 99, 127, 127, 187, 187, 188, 221, 223, 223, 244, 244, 244, 244, 253, 254, 266, 277, 277, 284, 297, 297], "ζ = 1/2": [36, 36, 36, 36, 55, 55, 59, 59, 59, 59, 84, 84, 95, 95, 123, 123, 123, 123, 197, 197, 198, 198, 198, 198, 243, 243, 243, 243, 258, 258, 269, 269, 290, 290, 290, 290]}}, "density_of_states": {"bin_width_cm-1": 20, "percent_of_modes": [1, 11, 14, 7, 8, 4, 6, 0, 0, 9, 3, 7, 14, 8, 9, 1]}, "mean_frequency_cm-1": 156, "mean_frequency_by_element_cm-1": {"Mg": 224, "Te": 88}, "debye_temperature_of_the_mean_frequency_K": 300, "widest_gap_cm-1": 51, "branch_groups": [{"branches": 18, "range_cm-1": [0, 135], "kinetic_energy_percent": {"Te": 88, "Mg": 12}}, {"branches": 18, "range_cm-1": [186, 305], "kinetic_energy_percent": {"Mg": 88, "Te": 12}}], "zero_point_energy_meV_per_atom": 29.1, "vibrational_free_energy_meV_per_atom": {"50 K": 27, "100 K": 21, "200 K": -4, "298 K": -40, "600 K": -192, "1000 K": -453}, "vibrational_entropy_J_per_K_mol_atoms": {"50 K": 7.9, "100 K": 16.9, "200 K": 30.3, "298 K": 39.4, "600 K": 56.2, "1000 K": 68.8}, "isochoric_heat_capacity_J_per_K_mol_atoms": {"50 K": 9.7, "100 K": 16.3, "200 K": 21.8, "298 K": 23.4, "600 K": 24.6, "1000 K": 24.8}, "isochoric_specific_heat_at_298_K_J_per_g_K": 0.309, "mean_on_site_force_constant_N_per_m": {"Mg": 79, "Te": 89}, "rms_displacement_along_one_axis_at_298_K_Å": {"Mg": 0.163, "Te": 0.163}, "rms_displacement_along_one_axis_at_0_K_Å": {"Mg": 0.065, "Te": 0.048}, "rms_displacement_by_axis_at_298_K_Å": {"Mg": {"c": 0.154, "perpendicular to c": 0.168}, "Te": {"c": 0.145, "perpendicular to c": 0.171}}}, "measured": ["Measured on MgTe (hexagonal, P63mc): standard entropy 74.5 J/(mol K), or 37.2 J/(K·mol of atoms) (298 K).", "Measured on MgTe (hexagonal, P63mc): standard entropy 37.2 J/(K·mol of atoms) (298 K).", "Measured on MgTe (hexagonal, P63mc): standard entropy 74.5 J/(mol K) (298 K)."], "ground_state": {"method": "r²SCAN+rVV10", "program": "dft", "energy_above_hull_meV_per_atom": 101, "magnetic_order": "none"}, "notes_on_the_results": {"notes": ["The optical frequencies at Γ are without the shift of the longitudinal modes, which takes none above the highest.", "The zone's boundary is listed only where a wave doubles the cell. The softest mode there has 86% of its kinetic energy on Te and 14% on Mg, and moves the atoms mostly perpendicular to c.", "The remaining notes are on the crystal's structure and ground state.", "The crystal lies 101 meV per atom above another structure of this formula, a measured one (COD 1538744) in space group P6_3mc."]}, "run_times": {"this_property": ["r²SCAN+rVV10 single point (12 atoms, 72 k-points): 23 s on 4 vCPUs (Intel Xeon).", "r²SCAN+rVV10 single point, 34 runs: from 17 s (12 atoms, 72 k-points) to 79 s (24 atoms, 36 k-points) on 16 vCPUs (Intel Xeon), summing to 23 min.", "r²SCAN DFPT permittivity and Born charges with their ground state (12 atoms, 45 k-points, further k-points of its own for the field's response): 23 s on 16 vCPUs (AMD EPYC).", "phonopy, phonon spectrum and thermal properties from given force constants (12 atoms): 2 s on 4 vCPUs (AMD EPYC).", "phonopy, phonon density of states from given force constants (12 atoms): 2 s on 4 vCPUs (Intel Xeon).", "phonopy, phonon dispersion from given force constants (12 atoms): 1 s on 4 vCPUs (Intel Xeon).", "Together these used 6.4 vCPU-hours."]}}